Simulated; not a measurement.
{"formula": "Ag2BeSnS4", "space_group": "I-42m", "property": "second-order optical susceptibility", "method": {"name": "r²SCAN perturbation theory to third order, for the electrons at low frequency with the ions held", "program": "The DFT code, with our own scripts for the figures over directions", "known_error": "In our tests on CdTe, ZnGeP₂, GaAs and ZnO, whose gaps in r²SCAN are under 1.5 eV, the largest entries were 1.2, 1.2, 1.35 and 3.2 times those measured with infrared light (ZnO's by Zu et al., arXiv:2304.14532), and a smaller entry was far rougher."}, "notes": ["The response has local fields but no excitons, and keeps r²SCAN's own gap, which is about 0.8 eV on its k-mesh, though a mesh can miss the band edges.", "d is half of χ⁽²⁾, in Voigt's notation with x, y and z along a, b and c. Symmetry, and Kleinman's at low frequency, gives the entries that aren't listed, and all change sign in the inverted crystal.", "A powder's d is Kurtz and Perry's root mean square over orientations, which ignores phase matching. The largest d is a size, without its sign.", "Miller's ratio is the powder's d over the cube of the mean linear susceptibility.", "The values leave out spin–orbit coupling.", "The remaining notes are on the crystal's structure and ground state.", "r²SCAN puts Cu's and Ag's filled d levels too high, so such a compound's gap is typically 0.6 to 1.1 eV too narrow, and can close."], "structure": {"cell": {"a": 5.25, "c": 12.269}, "sites": [["Ag", "4d", 0, 0.5, 0.25], ["Be", "2a", 0, 0, 0], ["Sn", "2b", 0, 0, 0.5], ["S", "8i", 0.2258, 0.2258, 0.108]], "relaxed_in": "r²SCAN", "starting_structure": "a calculated one, made by putting other elements into a structure from the Materials Project or the Crystallography Open Database and relaxing it with the learned potential PET-OMat"}, "values": {"powder_d_pm_per_V": 9.63, "largest_d_with_pump_and_harmonic_polarised_alike_pm_per_V": 13.2, "light_polarised_for_that_d": "at θ = 55° from z and φ = 45° from x", "d_pm_per_V": {"d14": -11.4}, "refractive_indices_for_light_polarised": {"across c": 2.562, "along c": 2.617}, "miller_ratio_pm_per_V": 0.053}, "ground_state": {"method": "r²SCAN", "program": "dft", "energy_above_hull_meV_per_atom": 36, "magnetic_order": "none"}, "run_times": {"this_property": ["r²SCAN DFPT Raman tensors and χ⁽²⁾ with their ground state (8 atoms, 5×5×5 k-mesh, 10×10×10 k-mesh for the density and further k-points of its own for the field's response): 5.4 min on 16 vCPUs (AMD EPYC)."]}}